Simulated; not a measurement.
{"formula": "V3MnGa", "space_group": "C2/m", "property": "electric field gradients and quadrupole couplings", "method": {"name": "r²SCAN", "program": "dft", "known_error": "In our tests on 74 crystals, none a known magnet or with a U, 83 quadrupole couplings lay typically 10% from the measured ones, but small ones can be far off, and in four salts with nearly degenerate d orbitals Fe's Mössbauer splittings were mostly 1.6 to 3 times too large."}, "notes": ["The gradients are for atoms at rest. Vzz is the tensor's principal value of largest size. A coupling is the size of eQVzz/h, for the isotope's tabulated quadrupole moment Q (Stone, IAEA, INDC(NDS)-0833, 2021). A site's number counts its element's sites in the structure's order.", "The gradients are those of the magnetic state, whose order, uneven filling of the orbitals or slight distortion can give a site a gradient or an asymmetry that the structure's symmetry forbids. Where it makes a site's atoms differ, the largest is given. An NQR line leaves out the hyperfine field of that order, which would split it.", "The remaining notes are on the crystal's structure and ground state.", "r²SCAN can give a metal moments that are too large, or that the real one lacks, and can choose the wrong order.", "r²SCAN's large moments on V made several metals' volumes over 5% too large in our tests."], "caution": "Some of these results are doubtful; see the notes after them.", "values": {"sites": {"V1": {"Vzz_1e21_V_per_m2": -1.48, "asymmetry": 0.04, "isotope": "51V", "quadrupole_coupling_size_MHz": 1.86, "highest_NQR_line_MHz": 0.399}, "V2": {"Vzz_1e21_V_per_m2": 2.01, "asymmetry": 0.82, "isotope": "51V", "quadrupole_coupling_size_MHz": 2.53, "highest_NQR_line_MHz": 0.503}, "V3": {"Vzz_1e21_V_per_m2": 1.07, "asymmetry": 0.95, "isotope": "51V", "quadrupole_coupling_size_MHz": 1.34, "highest_NQR_line_MHz": 0.259}, "Mn": {"Vzz_1e21_V_per_m2": -1.89, "asymmetry": 0.41, "isotope": "55Mn", "quadrupole_coupling_size_MHz": 15.1, "highest_NQR_line_MHz": 4.39}, "Ga": {"Vzz_1e21_V_per_m2": 4.43, "asymmetry": 0.54, "Vzz_axis": "along c", "isotope": "69Ga", "quadrupole_coupling_size_MHz": 18.3, "highest_NQR_line_MHz": 9.59}}}, "structure": {"cell": {"a": 8.965, "b": 4.207, "c": 7.454, "beta": 103.58}, "sites": [["V", "4i", 0.0569, 0, 0.3602], ["V", "4i", 0.1484, 0, 0.0586], ["V", "4i", 0.2403, 0, 0.7529], ["Mn", "4i", 0.3435, 0, 0.4563], ["Ga", "4i", 0.4516, 0, 0.1602]], "relaxed_in": "r²SCAN", "starting_structure": "a calculated one from the Alexandria database"}, "ground_state": {"method": "r²SCAN", "program": "dft", "energy_above_hull_meV_per_atom": 100, "magnetic_order": "antiferromagnetic"}, "notes_on_the_results": {"notes": ["By Löwdin's projections, Ga's p orbital along the axis of Vzz holds 0.89 electrons, and the two across it 0.99 each on average. These counts move charge from anions to cations, so they compare only between sites with like neighbours, and to about 0.03 electron. In our tests an imbalance of under 0.2 electron followed the gradient poorly.", "At V1, V2, V3 and Mn, a coarser mesh of k-points may change the gradient by up to a quarter, or by 0.04 × 10²¹ V/m² where it is small.", "Where the asymmetry is near 1, Vzz's sign and axis say little."]}, "run_times": {"this_property": ["r²SCAN single point with electric field gradients, 2 runs (20 atoms, spin-polarised): 89 s (384 k-points) and 3.5 min (756 k-points) on 16 vCPUs (Intel Xeon).", "r²SCAN single point (20 atoms, 384 k-points, spin-polarised): 2.1 min on 16 vCPUs (Intel Xeon).", "Together these used 1.9 vCPU-hours."]}}